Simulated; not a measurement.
{"formula": "Rb2Pb3Cl8", "space_group": "C2/m", "property": "refractive index and optical absorption", "method": {"name": "r²SCAN with spin–orbit coupling, by independent particles, with the shift that would give HSE06's gap without the coupling, and without excitons, local fields or phonons", "program": "dft", "known_error": "In our tests it missed 15 measured gaps of compounds of Tl, Pb or Bi by 0.4 eV on average, mostly too low, and eight refractive indices were 4% too high."}, "notes": ["Each transition is smeared by 0.1 eV, which limits how well an onset is placed.", "In our tests on five halides of Tl or Pb, HSE06's gap with the coupling was 0.4 to 1.0 eV narrower than the measured one.", "The remaining notes are on the crystal's structure and ground state.", "Without spin–orbit coupling, the gap in r²SCAN+rVV10 of a halide of Tl or Pb is typically about 10% too narrow.", "With spin–orbit coupling a gap in r²SCAN+rVV10 is usually too narrow, so it needn't be nearer the real one than the gap without."], "structure": {"cell": {"a": 15.668, "b": 8.597, "c": 7.344, "beta": 109.2}, "sites": [["Rb", "4i", 0.2691, 0, 0.8354], ["Pb", "2a", 0, 0, 0], ["Pb", "4h", 0, 0.2599, 0.5], ["Cl", "4i", 0.1083, 0, 0.4079], ["Cl", "4i", 0.3852, 0, 0.5422], ["Cl", "8j", 0.1107, 0.2287, 0.8985]], "relaxed_in": "r²SCAN+rVV10", "starting_structure": "a calculated one from the Alexandria database"}, "values": {"refractive_index_at_long_wavelengths": 1.82, "electronic_permittivity": 3.31, "refractive_index_at_589_nm": 1.88, "refractive_index_at_589_nm_by_polarisation": {"at 5° from a": 1.86, "nearly perpendicular to the ab plane": 1.88, "along b": 1.89}, "birefringence_at_long_wavelengths": 0.026, "birefringence_at_589_nm": 0.031, "abbe_number": 19, "onset_of_direct_absorption_at_1_per_μm_eV": 4.14, "onset_above_band_gap_eV": 0.26, "onset_of_direct_absorption_at_10_per_μm_eV": 4.36, "direct_absorption_at_589_nm_per_μm": 0, "efficiency_of_an_ideal_solar_cell_0.5_μm_thick_by_direct_absorption_percent": 0.0}, "ground_state": {"method": "r²SCAN+rVV10", "program": "dft", "energy_above_hull_meV_per_atom": 73, "magnetic_order": "none"}, "notes_on_the_results": {"notes": ["Every transition is moved up by 0.53 eV, which without the coupling would make the least direct gap 4.43 eV, as in HSE06. The coupling narrows r²SCAN's least direct gap by 0.48 eV, to 3.42 eV, which the shift makes 3.95 eV. It narrows r²SCAN's band gap by 0.47 eV, and the same change turns the 4.36 eV in HSE06 into 3.89 eV.", "The polarisations' onsets lie close together: their spread, from where one reaches 1 per μm to where all do, is 0.04 eV.", "Up to 11 eV, the mean ε₂, smoothed by 0.1 eV, has peaks of 3.1 at 4.7 eV, 5.6 at 6.0 eV, 4.1 at 7.0 eV and 3.8 at 7.6 eV.", "Without the coupling, by the same functional and shift, absorption would reach 1 per μm at 4.71 eV, which is 0.35 eV above its band gap of 4.36 eV; the spread between polarisations would be 0.39 eV; the index at 589 nm would be 1.84; the Abbe number would be 24.1; a film's efficiency would be 0.0%."]}, "run_times": {"this_property": ["r²SCAN single point (13 atoms, 24 k-points): 11 s on 4 vCPUs (Intel Xeon).", "r²SCAN single point (13 atoms, 100 k-points): 9 s on 16 vCPUs (Intel Xeon).", "r²SCAN single point with band energies, 3 runs (13 atoms, 24 k-points): from 6 s (bands at 33 k-points) to 10 s (bands at 32 k-points) on 16 vCPUs, summing to 25 s.", "HSE06 single point with band energies (13 atoms, 16 k-points, bands at 5 k-points): 17 s on 16 vCPUs (Intel Xeon).", "r²SCAN+SOC single point with band energies (13 atoms, 24 k-points, with a search for the band edges over many further k-points): 15 s on 16 vCPUs (Intel Xeon).", "r²SCAN+SOC single point with independent-particle optics (13 atoms, 64 k-points, 512-point k-mesh for the optics, 276 bands): 8.7 min on 16 vCPUs (Intel Xeon).", "r²SCAN single point with independent-particle optics (13 atoms, 64 k-points, 512-point k-mesh for the optics, 138 bands): 59 s on 16 vCPUs (Intel Xeon).", "r²SCAN single point with independent-particle optics (13 atoms, 48 k-points, 24-point k-mesh for the optics, 138 bands, k·p interpolation between the k-points): 2.5 min on 4 vCPUs (Intel Xeon).", "Together these used 3.1 vCPU-hours."]}}